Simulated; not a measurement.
{"formula": "Ag2Zn5Al", "space_group": "Pbam", "property": "relaxed structure and formation energy", "method": {"name": "r²SCAN", "program": "dft", "known_error": "On alloys and other crystals with few anions or none in our tests, it missed measured formation enthalpies by 0.05 eV per atom and volumes by 1.5% on average. Its competing phases and elements may have used any of our builds. Put on one zero, their energies agreed within 0.13 meV per atom in nine of ten, but about one magnetic run in fifty ended in another state."}, "notes": ["The hull is built from a list of measured and predicted phases of these elements, in the same method. Most of those were relaxed by a learned potential and then loosely by DFT, which in a few left the potential's cell as it was.", "In our tests the cohesive energies of 22 transition metals missed by 0.4 eV per atom on average, and a compound carries its elements' errors in proportion.", "The states at the Fermi level are averaged over about 0.1 eV.", "A label such as Zn1 counts that element's sites, in the structure's order.", "The formation energy is relative to fcc Ag, hcp Zn and fcc Al.", "Our list of phases has no other structure of this formula, so none was compared."], "structure": {"cell": {"a": 5.643, "b": 10.872, "c": 3.946}, "sites": [["Ag", "4g", 0.251, 0.375, 0], ["Zn", "2b", 0, 0, 0.5], ["Zn", "4g", 0.2493, 0.126, 0], ["Zn", "4h", -0.001, 0.7503, 0.5], ["Al", "2d", 0, 0.5, 0.5]], "relaxed_in": "r²SCAN", "before_relaxation": {"source": "a calculated one from the Alexandria database", "space_group": "Pbam", "cell": {"a": 5.568, "b": 12.037, "c": 3.796}, "sites": [["Ag", "4g", 0.2479, 0.3751, 0], ["Zn", "2b", 0, 0, 0.5], ["Zn", "4g", 0.2484, 0.1275, 0], ["Zn", "4h", 0.0008, 0.75, 0.5], ["Al", "2d", 0, 0.5, 0.5]]}}, "values": {"formation_energy_eV_per_atom": 0.025, "energy_above_hull_meV_per_atom": 63, "cohesive_energy_eV_per_atom": 2.06, "band_gap_eV": 0.0, "states_at_fermi_level_per_eV_per_atom": 0.28, "unenhanced_sommerfeld_coefficient_mJ_per_K2_per_mol_of_atoms": 0.66, "density_g_per_cm3": 7.81, "volume_Å3_per_atom": 15.13, "magnetic_order": "none", "dimensions_of_bonding": 3, "is_polar": false, "nearest_neighbours_Å": {"Ag–Zn": 2.71, "Zn–Al": 2.72, "Zn–Zn": 2.72}, "neighbours": {"Ag": "10 Zn at 2.71 to 2.83 Å and 2 Al at 2.78 Å [cuboctahedron]", "Zn1": "6 Zn (2 at 2.72 and 4 at 2.78 Å), 4 Ag at 2.78 Å and 2 Al at 2.82 Å [cuboctahedron]", "Zn2": "4 Ag at 2.71 to 2.83 Å, 6 Zn (2 at 2.77 and 4 at 2.78 Å) and 2 Al at 2.79 Å [cuboctahedron]", "Zn3": "7 Zn at 2.72 to 2.82 Å, 1 Al at 2.72 Å and 4 Ag at 2.78 Å [cuboctahedron]", "Al": "8 Zn (2 at 2.72, 4 at 2.79 and 2 at 2.82 Å) and 4 Ag at 2.78 Å [cuboctahedron]"}, "shortest_distances_of_other_pairs_Å": {"Ag–Ag": 3.91, "Al–Al": 3.95}, "lowest_mixture_of_other_formulas": [{"formula": "AgZn2", "space_group": "Fd-3m", "share_of_atoms": 0.625, "formation_energy_eV_per_atom": -0.048, "structure_is_by_analogy": true}, {"formula": "AgZn5", "space_group": "P-62m", "share_of_atoms": 0.25, "formation_energy_eV_per_atom": -0.032, "structure_is_from": "OQMD"}, {"formula": "Al", "share_of_atoms": 0.125}], "energy_above_that_mixture_meV_per_atom": 63}, "notes_on_the_results": {"notes": ["DFT reaches this structure both by itself and after a learned potential has taken the relaxation's first steps. No distortion of lower symmetry was looked for, except any that an order of spins or orbitals brings, so the crystal may be unstable against one.", "No lower state came from starting with parallel spins."]}, "run_times": {"relaxation_and_ground_state": ["The learned potential PET-MAD, first guess at the structure, which DFT may not use (16 atoms): 10 s on 4 vCPUs (Intel Xeon).", "r²SCAN single point, 3 runs (16 atoms): from 18 s to 19 s (both of those: 32 k-points, spin-polarised) on 4 vCPUs (AMD EPYC), summing to 55 s.", "r²SCAN single point, 3 runs (16 atoms): from 8 s (140 k-points, spin-polarised, light settings) to 11 s (378 k-points) on 16 vCPUs (AMD EPYC), summing to 29 s.", "r²SCAN relaxation, 5 runs (16 atoms): from 9 s (180 k-points, 5 steps) to 38 s (378 k-points, 10 steps) on 16 vCPUs, summing to 1.8 min.", "r²SCAN single point with band energies (16 atoms, 180 k-points, bands at 179 k-points): 11 s on 16 vCPUs (AMD EPYC).", "Together these used 44 vCPU-minutes."]}}